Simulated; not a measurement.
{"step": "HF* → F* + H*", "face": "C49-TiSi₂(021)", "about": "Part of a network of reactions for the thermal atomic layer deposition of TiSi2 on itself. The slab was cut from the crystal at rev-vdW-DF2's lattice (a = 3.537, b = 13.585, c = 3.572 Å), and is 8.6 Å thick, with its lowest 56% of atoms held and Si outermost. In rev-vdW-DF2 it had the lowest surface energy, by only 0.1%, of 34 endings of 9 low-index faces that aren't polar, each in its smallest cell, at chemical potentials midway between those of the film's equilibria with its two neighbouring solids. In rev-vdW-DF2's tests of this slab with Cl, CO and an adatom, a finer k-mesh than the energies' moved an energy of adsorption by up to 0.010 eV (0.7%), a wider cell (where the site was the same) by 0.01 eV (0.8%), and more held layers by 0.04 eV (3.3%), where the percentages are of those energies' mean size. By rev-vdW-DF2's static energies this ending would take up more Si even at the film's Si-poor limit, so a lone fragment here binds to a face that would probably be partly covered. The solid TiSi2 of a cycle's reactions is the usual form, against which this one's static energy is -0.015 eV an atom in rev-vdW-DF2. The film is taken to be this form of the crystal, though it may grow in another, or be amorphous.", "method": "Plane-wave PAW DFT in our DFT code. rev-vdW-DF2 made the structures and vibrations, from starts that learned potentials proposed, and r²SCAN+rVV10, optB88-vdW and RPBE are single points on those structures. optB88-vdW is close kin to rev-vdW-DF2, so their agreement shows little, and RPBE has no dispersion, so it binds large fragments too weakly. A star marks what is adsorbed. Each fragment is alone in its cell on a clean face, where a film that grows is crowded and rough. Energies are electronic, with no zero-point energy unless they say so. The slab is Ti30Si60, with its lowest 50 atoms held, in a cell of 1.36 nm² by 25 Å, with a dipole correction. Its k-mesh is 2×2 shifted for structures and 3×3 for energies, which are extrapolated from a Gaussian smearing of 0.2 eV. Each energy had a search for lower electronic states. rev-vdW-DF2's also tested for a magnet, and the other methods have spin only where it found one. Wavenumbers are with the slab held still, so by the reduced mass the stretch of a bond to one of its atoms is too low, by up to about half where that atom is much the lighter. Reactants and products are each at their lowest found, and apart, from runs that aren't among those timed here. Free molecules and solids were relaxed in rev-vdW-DF2 too, in cells and meshes of their own, and each method has one cutoff for them and the slab. Atoms count as bonded within 1.22 times the sum of their covalent radii plus 0.1 Å, and hollows of different stacking aren't told apart.", "search": "The learned potential PET-MAD began 18 scans and 40 guesses with the bonds half made, and refined the lowest, which it also tried at 24 other places. Another learned potential climbed from 32 copies of the lowest tops. DFT tried 3 of the lowest paths, and a lower one may exist. Moves between sites and conformers are taken to be faster than the step. One calculator jumped between all these structures, which is the likely cause of any warning on its trajectory's energy.", "known_errors": ["Against 15 barriers of small molecules on Ru, Rh, Ir and NiAl, derived from measurements (three are those of functionals that match molecular beams, one of them RPBE), the mean absolute error was 0.41 eV (46% of the mean size) in rev-vdW-DF2, 0.50 (55%) in r²SCAN+rVV10, 0.35 (39%) in optB88-vdW and 0.16 (18%) in RPBE. On average rev-vdW-DF2 put the 7 from the gas 0.56 eV (77%) too low, the 5 splittings on the surface 0.29 eV (31%) too low and the 3 recombinations 0.28 eV (22%) too high. In rev-vdW-DF2, 29 differences between them of over 0.2 eV (0.87 on average) were 58% off, and 86% had the right sign. So rev-vdW-DF2 missed our pass mark (0.2 eV and 25%, with differences under 50% off and 85% right in sign). RPBE met it. Trends between faces are barely tested. No measured case had a halogen, a precursor or a large ligand, or was on Mo or a silicide.", "A random 162 steps were searched again on PET-MAD alone, about three times as hard and from another seed. In rev-vdW-DF2 its top was over 0.1 eV lower (about 14% of a typical barrier) in 24, and that much higher in 11. Only 10 of the lower ones were converged saddles that lead to the products, and those were at most 0.5 eV lower.", "As a test of the program alone, VASP made r²SCAN+rVV10 single points on the same structures for 1099 steps of smaller fragments without spin. Its barriers differed from our DFT code's by a mean 0.004 eV (0.6% of their mean size), and by at most 0.03."], "outcome": "The top is a saddle that was converged on DFT's forces, with a negative curvature along its mode. DFT relaxations from its two sides gave the structures before and after it. Those could stop at 0.05 eV/Å, so either may be a shelf and no true minimum.", "top_above_the_reactants_eV": {"rev-vdW-DF2": 0.04, "r²SCAN+rVV10": 0.03, "optB88-vdW": 0.04, "RPBE": 0.24, "range": "0.21 eV, of values near zero (0.01 eV without RPBE)"}, "top_above_the_free_molecule_eV": {"rev-vdW-DF2": -0.21, "r²SCAN+rVV10": -0.23, "optB88-vdW": -0.22, "RPBE": 0.16, "range": "0.39 eV, 190% of their mean size (0.02 eV without RPBE)", "signs": "differ, but only by RPBE's"}, "reaction_energy_eV": {"rev-vdW-DF2": -1.5, "r²SCAN+rVV10": -1.72, "optB88-vdW": -1.52, "RPBE": -1.22, "range": "0.50 eV, 34% of their mean size (0.22 eV without RPBE)", "signs": "agree"}, "rates": {"about": "By transition-state theory, at kT/h over the highest in free energy of the top and the two sides, with no tunnelling, diffusion or count of equivalent paths. Where two fragments meet, a constant is per site, and is to be multiplied by both coverages. The adsorbate's atoms vibrate harmonically on a rigid slab, with imaginary modes and those under 50 cm⁻¹ raised to that, which understates the entropy of what is loosely bound.", "°C": [200, 300, 400], "forward": {"rev-vdW-DF2_zero_point_change_to_the_top_eV": -0.12, "rev-vdW-DF2_prefactor_over_the_top_at_300_°C_per_s": "3.1e+11", "log10_rate_constant_per_s": {"rev-vdW-DF2": [12.4, 12.2, 12.1], "r²SCAN+rVV10": [12.5, 12.3, 12.2], "optB88-vdW": [12.3, 12.2, 12.0], "RPBE": [10.3, 10.5, 10.6], "range": [2.2, 1.8, 1.6], "range_without_RPBE": [0.2, 0.1, 0.2]}}, "backward": {"rev-vdW-DF2_zero_point_change_to_the_top_eV": -0.07, "rev-vdW-DF2_prefactor_over_the_top_at_300_°C_per_s": "1.0e+13", "log10_rate_constant_per_s": {"rev-vdW-DF2": [-2.6, 0.2, 2.1], "r²SCAN+rVV10": [-4.9, -1.7, 0.5], "optB88-vdW": [-3.0, -0.1, 1.9], "RPBE": [-1.8, 0.9, 2.7], "range": [3.1, 2.6, 2.2], "range_without_RPBE": [2.3, 1.9, 1.6]}}, "from_the_gas": {"about": "Of an ideal gas that is trapped at every collision, and then either leaves or takes this step, on 15 sites a nm².", "collisions_per_site_and_s_at_10_Pa": [18000.0, 16000.0, 15000.0], "log10_chance_per_collision": {"rev-vdW-DF2": [-0.1, -0.2, -0.4], "r²SCAN+rVV10": [0.0, -0.1, -0.3], "optB88-vdW": [-0.1, -0.2, -0.3], "RPBE": [-3.2, -3.0, -2.9], "range": [3.2, 2.9, 2.6], "range_without_RPBE": [0.1, 0.1, 0.1]}}}, "in_rev-vdW-DF2": {"apart": {"HF*": "no bond to the slab", "F*": "F to 1 Si and 1 Ti", "H*": "H to 1 Si"}, "along_the_path": {"before": {"eV_against_the_top_on_the_structures_mesh": -0.04, "parting_F1–H2_Å": 1.0, "bonded": "F to 1 Ti"}, "top": {"eV_against_the_top_on_the_structures_mesh": 0.0, "parting_F1–H2_Å": 1.15, "bonded": "F to 1 Ti; H to 1 Si"}, "after": {"eV_against_the_top_on_the_structures_mesh": -0.92, "parting_F1–H2_Å": 2.24, "bonded": "F to 1 Ti; H to 1 Si"}}, "at_the_top": {"bonds_to_the_slab_Å": {"F1–Ti(s)": [2.14], "H2–Si(s)": [1.79]}, "own_bonds_Å": {"F1–H2": 1.15}, "bader_charge_e": -0.4, "bader_charges_e": {"F1": -0.71, "H2": 0.32}, "work_function_eV": {"clean": 4.95, "with_it": 5.06}, "d_band_centre_of_the_bonded_atoms_when_clean_eV": 1.01, "largest_move_of_a_slab_atom_Å": 0.26, "wavenumbers_cm-1": "641i 105 254 445 704 1004", "structure_Å": "F1 0.00 0.00 1.23; H2 -0.73 -0.85 0.95; Ti(s) 0.28 0.32 -0.87; Si(s) -1.58 -1.82 -0.29"}}, "notes": ["No barrier was sought between the gas and its adsorbed state."], "run_times": ["a search for a fragment's poses with the learned potential PET-MAD (92 atoms): 132 s on 16 vCPUs (Intel Xeon).", "a search for a step's saddles with the learned potential PET-MAD (92 atoms): 1,261 s on 16 vCPUs (AMD EPYC).", "rev-vdW-DF2 search for a saddle and its ends in our DFT code, with the learned potential PET-MAD choosing the steps (92 atoms): 582 s on 16 vCPUs (AMD EPYC).", "rev-vdW-DF2 relaxation of a slab in our DFT code (90 atoms): 52 s on 16 vCPUs (Intel Xeon).", "rev-vdW-DF2 single point on a slab in our DFT code, with a search for lower electronic states, 3 runs (90 to 92 atoms): 31 to 283 s each on 16 vCPUs (AMD EPYC, Intel Xeon).", "r²SCAN+rVV10 single point on a slab in our DFT code, with a search for lower electronic states, 2 runs (90 to 92 atoms): 119 to 186 s each on 16 vCPUs (AMD EPYC, Intel Xeon).", "optB88-vdW single point on a slab in our DFT code, with a search for lower electronic states, 2 runs (90 to 92 atoms): 33 to 52 s each on 16 vCPUs (AMD EPYC).", "RPBE single point on a slab in our DFT code, with a search for lower electronic states, 2 runs (90 to 92 atoms): 44 to 48 s each on 16 vCPUs (AMD EPYC).", "searches for saddles and their ends with a learned potential, and not DFT (92 atoms): 5 s on one shared H100.", "rev-vdW-DF2 force constants of an adsorbate by finite differences in our DFT code (92 atoms): 136 s on 16 vCPUs (AMD EPYC)."]}